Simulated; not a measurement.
{"fragment": "SiHCl2", "formula": "SiHCl2", "covered_by": "iPr-dad*, 1 in the cell, or 0.6 a nm²", "abbreviations": {"iPr-dad": "1,4-diisopropyl-1,4-diazabutadiene, C8H16N2"}, "face": "NiSi(111)", "about": "Part of a network of reactions for the thermal atomic layer deposition of NiSi on itself. The slab was cut from the crystal at rev-vdW-DF2's lattice (a = 5.156, b = 3.364, c = 5.600 Å), and is 8.2 Å thick, with its lowest 57% of atoms held and Ni and Si outermost. In rev-vdW-DF2 it had the lowest surface energy, by only 1 to 3%, of 39 endings of 9 low-index faces that aren't polar, each in its smallest cell, at chemical potentials midway between those of the film's equilibria with its two neighbouring solids. In rev-vdW-DF2's tests of this slab with Cl, CO and an adatom, a finer k-mesh than the energies' moved an energy of adsorption by up to 0.01 eV (0.8%), a wider cell (where the site was the same) by 0.009 eV (0.7%), and more held layers by 0.03 eV (2.3%), where the percentages are of those energies' mean size.", "method": "Plane-wave PAW DFT in our DFT code. rev-vdW-DF2 made the structures and vibrations, from starts that learned potentials proposed, and r²SCAN+rVV10, optB88-vdW and RPBE are single points on those structures. optB88-vdW is close kin to rev-vdW-DF2, so their agreement shows little. RPBE has no dispersion, so it binds large fragments too weakly, to the slab and to each other. A star marks what is adsorbed. Energies are electronic, with no zero-point energy unless they say so. PET-MAD ran with D3 dispersion. The slab is Ni56Si64, with its lowest 68 atoms held, in a cell of 1.54 nm² by 25 Å, with a dipole correction. Its k-mesh is 2×2 shifted for structures and 3×3 shifted for energies, which are extrapolated from a Gaussian smearing of 0.2 eV. Each energy had a search for lower electronic states. rev-vdW-DF2's also tested for a magnet, and the other methods have spin only where it found one. In a bond or a structure the slab's atoms are marked (s) and the layer's (l), and z is from the slab's highest atom under the layer alone. Atoms count as bonded within 1.22 times the sum of their covalent radii plus 0.1 Å, and hollows of different stacking aren't told apart. Wavenumbers are with the slab held still, so by the reduced mass the stretch of a bond to one of its atoms is too low, by up to about half where that atom is much the lighter. The layer is held still too, so the stretch of a heavy atom's bond to one of its light atoms can be several times too low. The layer's copies are spectators, and whatever the equation names is added to them. Every structure has that same count, which stay whole on the slab but are arranged anew, and its energy is taken against the layer alone, as its own search arranged it, which needn't be the lowest way. What is added can squeeze the spectators into the rest of a small cell, which can cost more than on a wide face at this coverage. Only a metal atom that is added, bare or in a complex, may bond to spectators, and not if one of its ligands is their like. Any other bond to one counts as another species, and so as another step. Whether such a layer would form, or last at a process's temperature, isn't tested here.", "the_layer_alone_in_rev-vdW-DF2": {"copies_by_their_bonds": {"C to 1 Si; N to 1 Si (×2)": 1}}, "known_errors": ["Against 9 binding energies of H, O and small molecules on Ru, Rh and Ir, derived from measurements, the mean absolute error was 0.33 eV (29% of the mean size) in rev-vdW-DF2, 0.49 (43%) in r²SCAN+rVV10, 0.33 (29%) in optB88-vdW and 0.29 (25%) in RPBE. In rev-vdW-DF2, all of them were too strong. RPBE's error is mostly that of NH₃ and two alkanes, which it binds too weakly or not at all. In rev-vdW-DF2, 7 differences between them of over 0.2 eV (0.61 on average) were 25% off, and 100% had the right sign. So rev-vdW-DF2 missed our pass mark (0.2 eV and 25%, with differences under 50% off and 85% right in sign). Trends between faces are barely tested. No measured case had a halogen, a precursor or a large ligand, or was on Mo or a compound.", "That check is of clean faces. Among spectators only two values were checked, water's binding among O on Ru and CO's barrier to burning among O on Rh (with 0.44 of a layer, against the measured 0.5), and the mean absolute error was 0.18 eV (20% of the mean size) in rev-vdW-DF2, 0.33 (37%) in r²SCAN+rVV10, 0.18 (21%) in optB88-vdW and 0.27 (30%) in RPBE. These are too few for a pass.", "A lower arrangement may exist. A fragment that is no step's reactant has seldom had such a start.", "Of 161 random states and tops on covered faces, a search twice as long from another seed found one lower by over 0.1 eV for 29 (18%), by 1.12 eV at most, and only a higher one for 25. It found one for 1 of the 2 that had none.", "In 14 random cases with no spin in the narrower cells, VASP's r²SCAN+rVV10 gave the saddles' heights over their two ends within 0.008 eV of this program's on average (1.0% of their mean size), and 0.04 eV at worst."], "search": "The learned potential PET-MAD relaxed 64 starts, and then 32 changes to the lowest. Some were set aside, as it broke up (7 starts); it bonded to a spectator (2 starts). Another learned potential relaxed the lowest again. DFT relaxed 4 of the proposed structures.", "reaction": "2 HCl(g) + SiH4(g) → SiHCl2* + 2.5 H2(g)", "its_energy_eV": {"covered": {"rev-vdW-DF2": -2.81, "r²SCAN+rVV10": -2.97, "optB88-vdW": -2.95, "RPBE": -1.92, "range": "1.05 eV, 39% of their mean size (0.16 eV without RPBE)", "signs": "agree"}, "clean": {"rev-vdW-DF2": -2.65, "r²SCAN+rVV10": -2.81, "optB88-vdW": -2.76, "RPBE": -1.89}}, "rise_from_the_clean_face_eV": {"rev-vdW-DF2": -0.16, "r²SCAN+rVV10": -0.16, "optB88-vdW": -0.19, "RPBE": -0.03, "range": "0.16 eV, 119% of their mean size (0.03 eV without RPBE)", "signs": "too near zero to tell"}, "in_rev-vdW-DF2": {"bonded": "Si to 1 Si", "bonded_on_the_clean_face": "Si to 1 Si", "bonds_to_the_slab_Å": {"Si2–Si(s)": [2.34]}, "own_bonds_Å": {"Cl1–Si2": 2.1, "Si2–H3": 1.49, "Si2–Cl4": 2.09}, "bader_charge_e": -0.33, "bader_charges_e": {"Cl1": -0.76, "Si2": 1.81, "H3": -0.63, "Cl4": -0.75}, "work_function_eV": {"the_layer_alone": 3.88, "with_it": 4.22}, "wavenumbers_cm-1": "28 35 47 101 105 188 282 472 498 697 725 2138", "to_the_nearest_spectators_Å": ["Cl4–H(l) 2.87"], "structure_Å": "Cl1 0.00 0.00 3.38; Si2 -0.49 1.70 2.26; H3 -1.87 2.06 2.69; Cl4 0.74 3.23 2.98; Si(s) -0.10 1.30 -0.01; H(l) -0.51 5.81 3.16"}, "notes": ["Some of the clean face's values are from a cell of another width."], "run_times": ["a search for a fragment's layers with the learned potential PET-MAD (276 atoms): 7,691 s on 16 vCPUs (AMD EPYC).", "anneals by molecular dynamics, and relaxations with a learned potential, and not DFT (146 atoms): 81 s on one shared H100.", "relaxations with a learned potential, and not DFT, 2 runs (146 to 150 atoms): 2 s each on one shared H100.", "rev-vdW-DF2 relaxation of a slab in our DFT code, 8 runs (146 to 150 atoms): 207 to 655 s each on 16 vCPUs (AMD EPYC, Intel Xeon).", "rev-vdW-DF2 single point on a slab in our DFT code, with a search for lower electronic states, 4 runs (146 to 150 atoms): 151 to 1,076 s each on 16 vCPUs (AMD EPYC, Intel Xeon).", "a search for a fragment's poses with the learned potential PET-MAD (124 atoms): 764 s on 16 vCPUs (Intel Xeon).", "a search for a fragment's poses among spectators with the learned potential PET-MAD (150 atoms): 899 s on 16 vCPUs (Intel Xeon).", "r²SCAN+rVV10 single point on a slab in our DFT code, with a search for lower electronic states, 2 runs (146 to 150 atoms): 288 to 402 s each on 16 vCPUs (AMD EPYC).", "optB88-vdW single point on a slab in our DFT code, with a search for lower electronic states, 2 runs (146 to 150 atoms): 265 to 386 s each on 16 vCPUs (Intel Xeon).", "RPBE single point on a slab in our DFT code, with a search for lower electronic states, 2 runs (146 to 150 atoms): 93 to 99 s each on 16 vCPUs (AMD EPYC).", "rev-vdW-DF2 force constants of an adsorbate by finite differences in our DFT code (150 atoms): 1,083 s on 16 vCPUs (Intel Xeon)."]}